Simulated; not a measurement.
{"formula": "InAs", "crystal": "InAs", "space_group": "F-43m", "property": "how much a point defect lowers the lattice thermal conductivity", "of": {"defect": "Co on In's site", "site": "4a (0, 0, 0)", "charge": -1, "unpaired_electrons": 3, "guest's_distance_from_that_site_in_r²SCAN_Å": 0.01, "masses_amu": {"Co": 58.9, "In": 114.8}, "1e20_per_cm3_as_percent_of_the_atoms": 0.29}, "series": ["Defects on In's site in InAs, at a charge of −1, as scatterers of heat", "Co on In's site in InAs, at each charge, as a scatterer of heat", "Co on In's site in different crystals, at a charge of −1, as a scatterer of heat"], "method": {"programs": "VASP 6.6.1 for the forces, phono3py 4.13 for three-phonon scattering and the Boltzmann equation, FourPhonon 1.3 for four-phonon scattering, and our own scripts for the sum over the three lowest branches, isotope scattering (by Tamura's formula), relaxations, force constants and T-matrix", "steps": ["The defect's spin and starting structure were taken from a separate search of ours in VASP, among several structures. By that search's energies in r²SCAN+rVV10, set against HSE06's band edges, this is its stable charge for Fermi levels from 0.12 to 0.43 eV above the valence-band top, in a gap of 0.43 eV.", "It was relaxed in r²SCAN in supercells of 64 and 216 sites, and from r²SCAN's structure in HSE06 and in PBEsol in 64, each at that method's own lattice constants, in a uniform background charge, with its spin held. Since one k-point can distort a defect in the small supercell, r²SCAN relaxed it there with 4 symmetric ones, and the force that one alone then leaves was taken out of the other two methods' relaxations. Its distances and stretching constants are given for the large supercell in r²SCAN, and for the small one in the other two. ", "In each of those, force constants were calculated for the guest and its first neighbours, and for any far-moved or spin-bearing atoms and their neighbours, by moves of ±0.02 Å, with symmetry used for equivalent atoms. In r²SCAN's small supercell that was done for the nearest 17 atoms, out to about the second neighbours, and every method takes the outer ones' part from there. HSE06 and PBEsol take the change from the small supercell to the large one from r²SCAN. Further out, to about 12 Å, the change in the force constants comes from the defect's strain and the pure crystal's third-order constants.", "Each phonon's rate of scattering is the T-matrix's, which holds to all orders for one defect in an endless crystal (after Mingo and others, 2010). It's averaged over the defect's orientations, multiplied by the concentration, and added to the phonon's other rates. A rate that is given for a frequency is a weighted mean over the phonons within about 12% of it, each scaled to it as the fourth power (or within about 20% and as the square, for the pure crystal's). So near a sharp resonance it can be far from the rate at that very frequency. Mass and bonds interfere, so their separate parts don't add up to the whole. A resonance here is a frequency at which one scattering channel's phase shift rises through an odd multiple of π/2, where that channel scatters as strongly as it can. It may be sharp or very broad, and is counted only if the shift goes on by at least 0.1π before it falls back. The shifts are found with the crystal's spectrum smoothed over about 0.2% of its highest frequency, so a resonance that needs a sharper feature of that spectrum, such as a flat band's edge, isn't counted. In 200 tests on coarser grids of frequencies and wavevectors, 96% gave the same result within 3%. In the others the lowest resonance moved by up to 60%, or was found on only one grid.", "The pure crystal was relaxed in each method, at 0 K and with no thermal expansion. HSE06's was relaxed in r²SCAN with the hybrid's change in the forces and stress added, as found in a supercell of 64 atoms.", "Its harmonic force constants come from moving each atom by ±0.02 Å, in r²SCAN in a supercell of 216 atoms. HSE06's and PBEsol's are those, plus the method's own difference from r²SCAN in 64 atoms. Each supercell has one k-point, away from Γ, and a cutoff of 420 eV. The host's In has its d shell in the PAW core. The dipoles' long-range part has VASP's Born charges in PBEsol, and the electronic permittivity in HSE06 from our DFT code. It's multiplied by 1.01 in HSE06 and 0.86 in PBEsol, as fitted to their distant force constants.", "Its third- and fourth-order constants were fitted to the forces in small, randomly shaken supercells, in r²SCAN and in PBEsol. HSE06 has no fit of its own. It takes r²SCAN's, with the third order multiplied by 1.03, the ratio of the two methods' cubic forces in one shaken supercell.", "The conductivity is the lattice's alone, with three-phonon, four-phonon and natural isotope scattering, and is a mean over directions unless one is named. Relaxation times were summed over a mesh of 29,791 wavevectors, except in the three lowest branches, which our own script summed over 6,000 distinct ones that crowd towards Γ. There the three- and four-phonon rates are interpolated, with the three-phonon ones near Γ calculated on meshes two and four times as fine. For longer waves than were calculated, both are taken to fall as the square of the frequency. What the full solution of the Boltzmann equation adds to the relaxation times' result was taken from a mesh of 9,261 wavevectors, and the tunnelling between branches was added."], "known_error": "This method missed our pass mark against measurements at 300 K. For 11 impurities that give few free carriers, r²SCAN's added thermal resistivity is typically off by a factor of 1.6, either way, where the mark was 1.5. The worst three are off by 2.5 to 3, and the conductivity itself typically by 22%. Of 21 pairs of their samples that differ clearly, 15 are in the right order. A twelfth impurity gave no result. It's much worse for dopants that give free carriers. For five in Si, 3C-SiC and GaN, the measured added resistivity is typically four times r²SCAN's, and can be far more, probably because the carriers' own scattering is left out. So these values aren't those of a crystal with that many free carriers. The change in the force constants is cut off beyond the nearest atoms, in every method alike. Against r²SCAN's own forces for a frozen sound wave, on ten dopants, that put the bonds' part of the scattering off by about 10% in the middle of the acoustic band, and by a typical factor of 1.5 (2.7 at worst) at the lowest frequencies tested, either way. Against published calculations of 12 defects, r²SCAN's added resistivity is within 40% for nine. For three shallow dopants it's about two to four times smaller than theirs, which we haven't explained."}, "results": {"r²SCAN": {"mean_conductivity_at_300_K_without_free_carriers_W_per_m_K": {"pure": 25.3, "1e17 per cm³": 25.3, "1e18 per cm³": 25.2, "1e19 per cm³": 24.5, "1e20 per cm³": 19.9, "1e21 per cm³": 10.7}, "defects_per_cm3_that_lower_it_by": {"a tenth": 3.5e+19, "half": 6e+20}, "with_1e20_defects_per_cm3": {"fall_at_300_K_percent": 21, "added_thermal_resistivity_at_300_K_m_K_per_kW": 11, "conductivity_at_300_K_with_part_of_the_scattering_W_per_m_K": {"the change of mass alone": 22.4, "the change of the bonds alone": 21.6}, "other_conductivities_W_per_m_K": {"at 200 K": {"pure": 42.9, "with_defects": 29.9}, "at 400 K": {"pure": 17.5, "with_defects": 14.7}, "at 600 K": {"pure": 10.3, "with_defects": 9.29}, "with boundaries that limit free paths to 20 nm, at 300 K": {"pure": 3.37, "with_defects": 2.92}, "with boundaries that limit free paths to 100 nm, at 300 K": {"pure": 7.73, "with_defects": 6.17}, "with boundaries that limit free paths to 1000 nm, at 300 K": {"pure": 16.4, "with_defects": 12.5}}, "below_which_half_of_the_heat_is_carried_by_relaxation_times_at_300_K": {"frequency_THz": {"pure": 1.1}, "free_path_nm": {"pure": 420}}, "mean_scattering_rates_of_phonons_at_300_K_per_ns": {"0.5 THz": {"by_the_defects": 0.045, "by_their_mass_alone": 0.015, "by_their_bonds_alone": 0.029, "in_the_pure_crystal": 2.8}, "1 THz": {"by_the_defects": 1.3, "by_their_mass_alone": 0.35, "by_their_bonds_alone": 0.81, "in_the_pure_crystal": 5.0}, "1.5 THz": {"by_the_defects": 17, "by_their_mass_alone": 4.8, "by_their_bonds_alone": 14, "in_the_pure_crystal": 29}, "2 THz": {"by_the_defects": 59, "by_their_mass_alone": 18, "by_their_bonds_alone": 39, "in_the_pure_crystal": 100}}}, "lowest_resonance": {"frequency_THz": 1.9}, "the_guest's_neighbours": [{"to": "4 As", "distance_Å": 2.42, "stretching_constant_eV_per_Å2": 4.4}], "In's_neighbours_in_the_pure_crystal": [{"to": "4 As", "distance_Å": 2.65, "stretching_constant_eV_per_Å2": 5.2}], "principal_stiffnesses_against_moving_that_atom_alone_eV_per_Å2": {"Co": [7.8, 7.8, 7.8], "In in the pure crystal": [8.2, 8.2, 8.2]}}, "HSE06": {"mean_conductivity_at_300_K_without_free_carriers_W_per_m_K": {"pure": 28.4, "1e17 per cm³": 28.4, "1e18 per cm³": 28.3, "1e19 per cm³": 27.6, "1e20 per cm³": 22.7, "1e21 per cm³": 12.1}, "defects_per_cm3_that_lower_it_by": {"a tenth": 4e+19, "half": 6.3e+20}, "with_1e20_defects_per_cm3": {"fall_at_300_K_percent": 20, "added_thermal_resistivity_at_300_K_m_K_per_kW": 8.8, "conductivity_at_300_K_with_part_of_the_scattering_W_per_m_K": {"the change of mass alone": 25.2, "the change of the bonds alone": 25.0}, "other_conductivities_W_per_m_K": {"at 200 K": {"pure": 47.7, "with_defects": 34.2}, "at 400 K": {"pure": 19.9, "with_defects": 16.9}, "at 600 K": {"pure": 11.9, "with_defects": 10.7}, "with boundaries that limit free paths to 20 nm, at 300 K": {"pure": 3.5, "with_defects": 3.08}, "with boundaries that limit free paths to 100 nm, at 300 K": {"pure": 8.21, "with_defects": 6.73}, "with boundaries that limit free paths to 1000 nm, at 300 K": {"pure": 18.0, "with_defects": 14.0}}, "below_which_half_of_the_heat_is_carried_by_relaxation_times_at_300_K": {"frequency_THz": {"pure": 1.1}, "free_path_nm": {"pure": 470}}, "mean_scattering_rates_of_phonons_at_300_K_per_ns": {"0.5 THz": {"by_the_defects": 0.041, "by_their_mass_alone": 0.013, "by_their_bonds_alone": 0.028, "in_the_pure_crystal": 2.5}, "1 THz": {"by_the_defects": 0.91, "by_their_mass_alone": 0.29, "by_their_bonds_alone": 0.59, "in_the_pure_crystal": 4.1}, "1.5 THz": {"by_the_defects": 11, "by_their_mass_alone": 3.4, "by_their_bonds_alone": 6.9, "in_the_pure_crystal": 23}, "2 THz": {"by_the_defects": 50, "by_their_mass_alone": 20, "by_their_bonds_alone": 24, "in_the_pure_crystal": 88}}}, "lowest_resonance": {"frequency_THz": 2.5}, "the_guest's_neighbours": [{"to": "4 As", "distance_Å": 2.48, "stretching_constant_eV_per_Å2": 4.2}], "In's_neighbours_in_the_pure_crystal": [{"to": "4 As", "distance_Å": 2.65, "stretching_constant_eV_per_Å2": 5.3}], "principal_stiffnesses_against_moving_that_atom_alone_eV_per_Å2": {"Co": [7.4, 7.4, 7.5], "In in the pure crystal": [8.4, 8.4, 8.4]}}, "PBEsol": {"mean_conductivity_at_300_K_without_free_carriers_W_per_m_K": {"pure": 21.6, "1e17 per cm³": 21.5, "1e18 per cm³": 21.5, "1e19 per cm³": 20.7, "1e20 per cm³": 16.5, "1e21 per cm³": 8.97}, "defects_per_cm3_that_lower_it_by": {"a tenth": 2.9e+19, "half": 5.5e+20}, "with_1e20_defects_per_cm3": {"fall_at_300_K_percent": 24, "added_thermal_resistivity_at_300_K_m_K_per_kW": 14, "conductivity_at_300_K_with_part_of_the_scattering_W_per_m_K": {"the change of mass alone": 19.1, "the change of the bonds alone": 17.6}, "other_conductivities_W_per_m_K": {"at 200 K": {"pure": 37.1, "with_defects": 24.9}, "at 400 K": {"pure": 14.6, "with_defects": 12.0}, "at 600 K": {"pure": 8.51, "with_defects": 7.54}, "with boundaries that limit free paths to 20 nm, at 300 K": {"pure": 3.21, "with_defects": 2.7}, "with boundaries that limit free paths to 100 nm, at 300 K": {"pure": 7.06, "with_defects": 5.41}, "with boundaries that limit free paths to 1000 nm, at 300 K": {"pure": 14.2, "with_defects": 10.4}}, "below_which_half_of_the_heat_is_carried_by_relaxation_times_at_300_K": {"frequency_THz": {"pure": 1.0}, "free_path_nm": {"pure": 360}}, "mean_scattering_rates_of_phonons_at_300_K_per_ns": {"0.5 THz": {"by_the_defects": 0.068, "by_their_mass_alone": 0.018, "by_their_bonds_alone": 0.047, "in_the_pure_crystal": 3.2}, "1 THz": {"by_the_defects": 2.5, "by_their_mass_alone": 0.48, "by_their_bonds_alone": 1.8, "in_the_pure_crystal": 7.5}, "1.5 THz": {"by_the_defects": 33, "by_their_mass_alone": 9.1, "by_their_bonds_alone": 33, "in_the_pure_crystal": 40}, "2 THz": {"by_the_defects": 55, "by_their_mass_alone": 19, "by_their_bonds_alone": 39, "in_the_pure_crystal": 110}}}, "lowest_resonance": {"frequency_THz": 2.2}, "the_guest's_neighbours": [{"to": "1 As", "distance_Å": 2.35, "stretching_constant_eV_per_Å2": 5.3}, {"to": "3 As", "distance_Å": 2.36, "stretching_constant_eV_per_Å2": 4.9}], "In's_neighbours_in_the_pure_crystal": [{"to": "4 As", "distance_Å": 2.65, "stretching_constant_eV_per_Å2": 5.2}], "principal_stiffnesses_against_moving_that_atom_alone_eV_per_Å2": {"Co": [9.1, 9.1, 9.2], "In in the pure crystal": [7.9, 7.9, 7.9]}}}, "agreement": "At 300 K, 1e20 of these defects per cm³ lower the mean conductivity by 21% in r²SCAN, 20% in HSE06 and 24% in PBEsol. So the methods roughly agree on the added resistivity, whose largest value is 1.64 times the smallest. Beside that of the In that it replaces, the guest's mean stiffness is 4% lower in r²SCAN, 11% lower in HSE06 and 15% higher in PBEsol, so they disagree on that change's sign. In r²SCAN and HSE06 the changes of mass and of the bonds scatter about equally; in PBEsol the change of the bonds alone scatters more than that of mass. The lowest resonance is at 1.9 THz in r²SCAN, 2.5 THz in HSE06 and 2.2 THz in PBEsol.", "structure": {"host": {"cell_in_Å": {"r²SCAN": {"a": 6.131}, "HSE06": {"a": 6.109}, "PBEsol": {"a": 6.123}}, "sites_in_r²SCAN": [["In", "4a", 0.0, 0.0, 0.0], ["As", "4c", 0.25, 0.25, 0.25]], "starting_structure": "a measured one from the Crystallography Open Database"}, "the_guest's_place_in_r²SCAN_as_fractions_of_the_cell": [0.001, 0.001, 0.999], "nearby_atoms_in_r²SCAN_in_Å_from_the_guest_with_x_along_a_and_y_in_the_plane_of_a_and_b": [["Co", 0.0, 0.0, 0.0], ["As", 1.39, 1.39, 1.41], ["As", -1.4, -1.4, 1.4], ["As", -1.41, 1.39, -1.39], ["As", 1.39, -1.41, -1.39], ["In", 3.0, 3.0, 0.04], ["In", -0.04, 3.0, -3.0], ["In", 3.0, -0.04, -3.0], ["In", -3.01, 0.02, -3.0], ["In", 3.0, 0.02, 3.01], ["In", 3.0, -3.01, -0.02], ["In", 0.02, -3.01, -3.0], ["In", -3.01, 3.0, -0.02], ["In", 0.02, 3.0, 3.01], ["In", -3.01, -3.01, 0.04], ["In", -0.04, -3.01, 3.01], ["In", -3.01, -0.04, 3.01]]}, "notes": {"on all the methods": ["These values are for this defect alone, spread at random, with no clusters or precipitates. The higher concentrations may be far more than the crystal can dissolve.", "A charged defect comes with free carriers or with other defects that balance its charge, and their own scattering is left out, as is any heat that carriers conduct. For a shallow dopant, the free carriers can scatter more than the dopant does.", "The charge's pull on the ions is included only within the supercell. In 16 tests in r²SCAN, carrying it on to 11 Å by Coulomb's law typically raised the added resistivity by about 10% (from −4 to +21%), so it's probably a little low here, unless other charges screen that pull. The rates at the lowest frequencies typically rose by half, and at most nearly threefold, while some others fell. In 56 more tests it moved the lowest resonance by over 10% in about a tenth, and at most by a factor of two.", "Scattering by the defect's spin, or by its hopping between equivalent distortions, is left out.", "In r²SCAN the defect has less symmetry in the small supercell than in the large one. So where HSE06 and PBEsol split neighbours or stiffnesses that are alike in r²SCAN, that's probably their small supercell's doing.", "Spin–orbit coupling is left out.", "In r²SCAN, the added resistivity at 1e20 per cm³ changes by 1.6% without the finest mesh of wavevectors, by relaxation times, and by 11% if the second neighbours' own force constants come from the strain alone.", "The pure crystal's band gap closes, or nearly so, at Γ in r²SCAN and PBEsol. The supercells' k-points avoid Γ, and have a gap.", "The pure crystal's own force constants and scattering rates were calculated once beforehand, in 125 core-hours, which the runs below leave out.", "VASP prints its BRMIX warning once in a charged cell's first, rough run, since that starts from neutral atoms' density. That one is harmless."]}, "run_times": ["r²SCAN relaxation in VASP, 4 runs (64 to 216 atoms): 521 to 2,908 s each on 32 vCPUs (AMD EPYC, Intel Xeon).", "r²SCAN relaxation in VASP (64 atoms): 213 s on 16 vCPUs (AMD EPYC).", "r²SCAN force constants in VASP, 2 runs (64 atoms): 1,119 to 2,139 s each on 16 vCPUs (AMD EPYC).", "the change in the force constants, and the supercell's stability, 4 runs: 1 to 2 s each on 4 vCPUs (AMD EPYC, Intel Xeon).", "r²SCAN force constants in VASP, 2 runs (216 atoms): 3,918 to 6,371 s each on 32 vCPUs (AMD EPYC, Intel Xeon).", "the T-matrix, and the Boltzmann equation in phono3py, 3 runs: 268 to 332 s each on 16 vCPUs (AMD EPYC, Intel Xeon).", "the scattering's phase shifts, for any resonances, 3 runs: 61 to 69 s each on 16 vCPUs (AMD EPYC).", "HSE06 relaxation in VASP (64 atoms): 1,123 s on 32 vCPUs (Intel Xeon).", "HSE06 single point, with the orbitals' phases, in VASP (64 atoms): 353 s on 32 vCPUs (AMD EPYC).", "HSE06 force constants in VASP, 2 runs (64 atoms): 3,001 to 4,515 s each on 32 vCPUs (AMD EPYC, Intel Xeon).", "PBEsol relaxation in VASP, 3 runs (64 atoms): 143 to 954 s each on 16 vCPUs (AMD EPYC, Intel Xeon).", "PBEsol force constants in VASP (64 atoms): 588 s on 16 vCPUs (AMD EPYC)."]}